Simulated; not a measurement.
{"material": "MoAl₅ on Ge(111)", "family": "metallic compounds on silicon and germanium", "design": {"semiconductor": "Ge", "face": "(111)", "contact": "MoAl5"}, "name": "MoAl₅ on Ge(111)", "semiconductor": "Ge", "semiconductor_face": "(111)", "contact": "MoAl5", "contact_structure": "relaxed from COD 1522874", "contact_space_group": "P6_322", "spin": "none, so any magnetic order is left out", "terminating_element": null, "segregated_element": null, "method": "Periodic cells of alternating semiconductor and contact, each with two interfaces and its own orientation of the contact, which takes the strain. The learned potential PET-MAD chose each cell's endings and arrangement. Our DFT code then relaxed all but the semiconductor's middle in r²SCAN (PAW, 480 eV). A barrier joins r²SCAN's Fermi level to the bulk's HSE06 band edges through the electrostatic potential in that middle, with spin–orbit coupling in the valence edge. It and the interface energy are means of the cell's two interfaces. The interface energy is against the bulk semiconductor and the strained contact, whose strain energy is the learned potential's, at the chemical potentials given, and against the pure element for any added atoms. A relaxation has settled once its forces are under 0.12 eV/Å and the next step promises under 0.03 eV, or once they are under 0.35 eV/Å and two steps have gained under 0.03 eV.", "check_against_measurements": {"summary": "This method failed its comparison with measurements on such contacts. Against published barriers of 12 compound contacts on Si and Ge, half of them sputtered nitrides and most with one reading, it was 0.30 eV off (root mean square). The difference between two contacts was 0.36 eV off, which is worse than the 0.26 eV of predicting none, and had the right sign in only 7 of 18 pairs that differ by 0.2 eV or more. Three of the nitrides, including the worst miss, had an amorphous layer at the interface, which the calculation lacks, but it fails without them too. SiGe and interface energies are unchecked. So these values are this method's, and aren't known to be a real contact's.", "properties": {}}, "known_limit": "In the comparison with measurements, six of the seven contacts on Ge whose electron barriers were calculated under 0.35 eV measure 0.49 to 0.60 eV. So a low calculated electron barrier on Ge, or a high one for holes, is probably not a real contact's.", "notes": ["with one cell, the barrier is that of the arrangement found, and another search could give a different one", "every interface is clean and at 0 K; the search lets the outer 3 to 4 Å of each crystal mix, which for a reactive metal can take up most or all of the contact, as that may be only 11 Å thick", "the search is short and can miss the lowest arrangement, and the barriers have no image lowering or band bending", "the k-mesh is shifted to leave out the zone's centre, so states at a band's very edge aren't sampled; a negative barrier means that the Fermi level lies in the band, and its size is rough", "VASP supplied the band edges' small steps from the k-mesh to the true extrema, and the spin–orbit shift"], "caution": "Some of these results are doubtful; see the notes after them.", "electron_barrier_eV": 0.68, "hole_barrier_eV": -0.03, "hse06_band_gap_eV": 0.65, "interface_energy_J_per_m2": 0.93, "values_are": "means over the cells", "cells_without_a_result": 0, "barrier_standard_error_eV": 0.14, "barrier_standard_error_is": "from the 0.14 eV by which such a contact's cells usually scatter", "chemical_potentials_against_the_elements_eV": {"Ge": 0.0, "Mo": -0.8, "Al": -0.16}, "cells": [{"contact_face": "(0001)", "contact_strains_percent": [-4.9, -4.9], "area_angstrom2": 55.8, "formula": "Al48Ge56Mo9", "electron_barrier_eV": 0.68, "hole_barrier_eV": -0.03, "interface_energy_J_per_m2": 0.93, "k_mesh": [4, 4, 1], "largest_force_eV_per_angstrom": 0.099, "relaxation_settled": true, "thickest_mixed_layer_angstrom": 0.0, "contact_atoms": 57, "contact_atoms_over_3.6_angstrom_from_the_semiconductors": 43, "structure_from_the_learned_potential": {"lattice_angstrom": [[8.027, 0.0, 0.0], [-4.013, 6.951, 0.0], [1.325, -2.306, 38.331]], "species": ["Mo", "Mo", "Mo", "Al", "Al", "Al", "Al", "Al", "Al", "Al", "Al", "Al", "Al", "Al", "Al", "Ge", "Ge", "Ge", "Ge", "Ge", "Ge", "Ge", "Ge", "Ge", "Ge", "Ge", "Ge", "Ge", "Ge", "Ge", "Ge", "Ge", "Ge", "Ge", "Ge", "Ge", "Ge", "Ge", "Ge", "Ge", "Ge", "Ge", "Ge", "Ge", "Ge", "Ge", "Ge", "Ge", "Ge", "Ge", "Ge", "Ge", "Ge", "Ge", "Ge", "Ge", "Ge", "Ge", "Ge", "Ge", "Ge", "Ge", "Ge", "Ge", "Ge", "Ge", "Ge", "Ge", "Ge", "Ge", "Ge", "Al", "Al", "Al", "Al", "Al", "Al", "Al", "Al", "Al", "Al", "Al", "Al", "Mo", "Mo", "Mo", "Al", "Al", "Al", "Al", "Al", "Al", "Al", "Al", "Al", "Al", "Al", "Al", "Al", "Al", "Al", "Mo", "Mo", "Mo", "Al", "Al", "Al", "Al", "Al", "Al", "Al", "Al", "Al"], "cartesian_positions_angstrom": [[-2.636, 6.938, -14.766], [1.33, 4.649, -14.766], [5.343, 2.271, -14.768], [2.656, 2.32, -14.627], [2.712, 6.954, -14.622], [-1.329, 4.589, -14.626], [4.025, 4.619, -14.569], [0.007, 2.307, -14.391], [0.007, 6.94, -14.335], [2.544, 5.366, -12.393], [-2.602, 5.541, -12.386], [4.114, 2.953, -12.384], [6.077, 1.294, -12.285], [1.857, 1.124, -12.287], [0.108, 4.536, -12.284], [0.002, 6.961, -11.233], [-1.843, 3.505, -11.039], [1.961, 3.32, -11.038], [7.923, 0.097, -11.04], [0.004, 6.956, -8.747], [2.04, 3.413, -8.595], [-1.958, 3.536, -8.596], [3.944, 6.959, -8.596], [5.97, 1.198, -7.791], [0.063, 4.667, -7.791], [4.019, 4.635, -7.789], [2.005, 1.096, -7.791], [2.007, 1.158, -5.325], [0.0, 4.634, -5.325], [6.02, 1.158, -5.325], [4.013, 4.634, -5.325], [4.013, 2.317, -4.506], [2.007, 5.793, -4.506], [0.0, 2.317, -4.506], [-2.007, 5.793, -4.506], [4.013, 2.317, -2.048], [2.007, 5.793, -2.048], [0.0, 2.317, -2.048], [-2.007, 5.793, -2.048], [-2.007, 3.476, -1.229], [-4.013, 6.951, -1.229], [2.007, 3.476, -1.229], [0.0, 6.951, -1.229], [6.02, 3.476, 1.229], [4.013, 6.951, 1.229], [2.007, 3.476, 1.229], [0.0, 6.951, 1.229], [0.0, 4.634, 2.048], [2.007, 1.158, 2.048], [4.013, 4.634, 2.048], [6.02, 1.158, 2.048], [0.0, 4.634, 4.506], [2.007, 1.158, 4.506], [4.013, 4.634, 4.506], [6.02, 1.158, 4.506], [2.007, 5.793, 5.325], [4.013, 2.317, 5.325], [-2.007, 5.793, 5.325], [0.0, 2.317, 5.325], [-0.005, 2.317, 7.764], [-1.958, 5.755, 7.796], [2.009, 5.859, 7.796], [3.948, 2.289, 7.797], [-3.946, 6.949, 8.589], [5.976, 3.414, 8.59], [1.965, 3.54, 8.591], [-0.005, 6.95, 8.751], [0.1, 0.112, 11.027], [6.058, 3.313, 11.029], [1.84, 3.51, 11.029], [4.001, -0.005, 11.234], [1.954, 1.295, 12.268], [6.15, 1.109, 12.27], [-0.114, 4.526, 12.271], [3.908, 2.98, 12.384], [2.633, 5.528, 12.388], [-2.551, 5.368, 12.389], [-0.009, 6.943, 14.286], [-0.01, 2.31, 14.372], [5.365, 2.335, 14.584], [1.336, 4.596, 14.591], [-2.717, 6.954, 14.588], [4.004, 4.625, 14.584], [2.679, 2.277, 14.752], [2.632, 6.946, 14.754], [-1.328, 4.654, 14.756], [-2.705, 5.4, 16.906], [5.295, 0.784, 16.865], [1.294, 3.086, 16.878], [2.669, 0.715, 16.87], [-1.338, 3.049, 16.877], [2.67, 5.38, 16.911], [0.028, 5.426, 16.875], [0.008, 0.788, 16.881], [4.013, 3.095, 16.906], [-0.009, 6.945, 19.139], [-0.01, 2.312, 19.148], [4.003, 4.628, 19.171], [-1.34, 4.627, 19.153], [2.662, 6.948, 19.153], [2.665, 2.308, 19.152], [-2.687, 6.943, 19.161], [5.342, 2.31, 19.156], [1.329, 4.624, 19.181], [1.31, 1.528, 21.425], [5.323, 3.847, 21.418], [1.297, 6.161, 21.441], [0.015, 3.841, 21.441], [4.026, 6.168, 21.429], [4.02, 1.53, 21.412], [-1.349, 6.198, 21.424], [6.681, 1.56, 21.414], [2.667, 3.891, 21.45]]}, "structure_relaxed_in_r2scan": {"lattice_angstrom": [[8.027, 0.0, 0.0], [-4.013, 6.951, 0.0], [1.301, -2.31, 38.354]], "species": ["Mo", "Mo", "Mo", "Al", "Al", "Al", "Al", "Al", "Al", "Al", "Al", "Al", "Al", "Al", "Al", "Ge", "Ge", "Ge", "Ge", "Ge", "Ge", "Ge", "Ge", "Ge", "Ge", "Ge", "Ge", "Ge", "Ge", "Ge", "Ge", "Ge", "Ge", "Ge", "Ge", "Ge", "Ge", "Ge", "Ge", "Ge", "Ge", "Ge", "Ge", "Ge", "Ge", "Ge", "Ge", "Ge", "Ge", "Ge", "Ge", "Ge", "Ge", "Ge", "Ge", "Ge", "Ge", "Ge", "Ge", "Ge", "Ge", "Ge", "Ge", "Ge", "Ge", "Ge", "Ge", "Ge", "Ge", "Ge", "Ge", "Al", "Al", "Al", "Al", "Al", "Al", "Al", "Al", "Al", "Al", "Al", "Al", "Mo", "Mo", "Mo", "Al", "Al", "Al", "Al", "Al", "Al", "Al", "Al", "Al", "Al", "Al", "Al", "Al", "Al", "Al", "Mo", "Mo", "Mo", "Al", "Al", "Al", "Al", "Al", "Al", "Al", "Al", "Al"], "cartesian_positions_angstrom": [[-2.603, 6.946, -14.75], [1.331, 4.673, -14.755], [5.344, 2.276, -14.749], [2.656, 2.33, -14.658], [2.723, 6.958, -14.658], [-1.322, 4.59, -14.654], [4.028, 4.635, -14.582], [0.016, 2.31, -14.453], [0.022, 6.959, -14.324], [2.553, 5.335, -12.374], [-2.673, 5.507, -12.37], [4.135, 3.021, -12.377], [6.077, 1.315, -12.292], [1.927, 1.052, -12.281], [0.116, 4.507, -12.27], [0.037, 6.916, -11.184], [-1.816, 3.5, -11.016], [1.962, 3.246, -11.037], [7.914, 0.133, -11.032], [0.016, 6.947, -8.708], [2.045, 3.392, -8.589], [-1.957, 3.531, -8.574], [3.946, 6.946, -8.58], [5.983, 1.19, -7.782], [0.069, 4.651, -7.785], [4.015, 4.621, -7.787], [2.011, 1.084, -7.787], [2.007, 1.158, -5.325], [0.0, 4.634, -5.325], [6.02, 1.158, -5.325], [4.013, 4.634, -5.325], [4.013, 2.317, -4.506], [2.007, 5.793, -4.506], [0.0, 2.317, -4.506], [-2.007, 5.793, -4.506], [4.013, 2.317, -2.048], [2.007, 5.793, -2.048], [0.0, 2.317, -2.048], [-2.007, 5.793, -2.048], [-2.007, 3.476, -1.229], [-4.013, 6.951, -1.229], [2.007, 3.476, -1.229], [0.0, 6.951, -1.229], [6.02, 3.476, 1.229], [4.013, 6.951, 1.229], [2.007, 3.476, 1.229], [0.0, 6.951, 1.229], [0.0, 4.634, 2.048], [2.007, 1.158, 2.048], [4.013, 4.634, 2.048], [6.02, 1.158, 2.048], [0.0, 4.634, 4.506], [2.007, 1.158, 4.506], [4.013, 4.634, 4.506], [6.02, 1.158, 4.506], [2.007, 5.793, 5.325], [4.013, 2.317, 5.325], [-2.007, 5.793, 5.325], [0.0, 2.317, 5.325], [0.007, 2.318, 7.766], [-1.956, 5.748, 7.786], [2.012, 5.855, 7.789], [3.953, 2.281, 7.79], [-3.934, 6.946, 8.573], [5.98, 3.407, 8.568], [1.977, 3.541, 8.582], [-0.002, 6.938, 8.715], [0.144, 0.144, 11.017], [6.042, 3.303, 11.007], [1.78, 3.489, 11.025], [4.043, -0.018, 11.19], [2.037, 1.267, 12.275], [6.169, 1.123, 12.256], [-0.144, 4.523, 12.275], [3.882, 3.048, 12.365], [2.639, 5.548, 12.36], [-2.597, 5.339, 12.382], [-0.013, 6.94, 14.352], [-0.004, 2.317, 14.457], [5.37, 2.348, 14.59], [1.349, 4.598, 14.597], [-2.718, 6.97, 14.594], [4.002, 4.634, 14.64], [2.694, 2.276, 14.747], [2.626, 6.962, 14.735], [-1.328, 4.672, 14.744], [-2.707, 5.403, 16.927], [5.29, 0.786, 16.88], [1.295, 3.088, 16.895], [2.662, 0.731, 16.879], [-1.345, 3.069, 16.893], [2.664, 5.401, 16.926], [0.012, 5.426, 16.883], [-0.015, 0.792, 16.893], [3.996, 3.098, 16.925], [-0.017, 6.945, 19.162], [-0.018, 2.311, 19.172], [3.999, 4.626, 19.188], [-1.346, 4.618, 19.165], [2.651, 6.943, 19.167], [2.656, 2.302, 19.167], [-2.698, 6.938, 19.168], [5.333, 2.307, 19.174], [1.321, 4.618, 19.189], [1.321, 1.528, 21.432], [5.34, 3.851, 21.435], [1.301, 6.161, 21.454], [0.025, 3.837, 21.463], [4.024, 6.169, 21.437], [4.017, 1.538, 21.426], [-1.35, 6.189, 21.432], [6.677, 1.546, 21.43], [2.674, 3.889, 21.457]]}}], "notes_on_the_results": {"notes": ["the chemical potentials given are in the middle of the range that the two crystals allow; the search could add or remove atoms at those, as if from a reservoir, and the interface energy includes what that gained; had the two crystals been their only source, with pure elements left over, the same cells would give about 1.0 J/m², or less if those elements reacted in turn", "at hole barriers under 0.02 eV the Fermi level is inside r²SCAN's own valence band, whose holes may hold the barrier up"]}, "run_times": ["structure search with the learned potential PET-MAD (113 atoms): 852 s on 16 vCPUs (AMD EPYC).", "r²SCAN relaxation in our DFT code (113 atoms): 122 s on 16 vCPUs (Intel Xeon).", "r²SCAN single point in our DFT code (113 atoms): 901 s on 16 vCPUs (Intel Xeon)."]}